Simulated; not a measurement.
{"formula": "Sn2IF3", "space_group": "Cmcm", "property": "infrared spectrum", "method": {"name": "r²SCAN, from the harmonic vibrations at Γ and the Born charges", "program": "dft", "known_error": "In our tests of r²SCAN on 200 measured infrared and Raman lines of 41 crystals, half of the frequencies were within 1.6% and nine in ten within 7%, soft ones worst, but no intensity was compared with a measurement."}, "notes": ["By symmetry, the optical modes are 6Ag + 4B1g + 2B2g + 6B3g, seen in Raman spectra alone; 5B1u + 5B2u + 3B3u, seen in infrared spectra alone; and 2Au, seen in neither.", "Only a few kinds of bond are examined in naming a mode's motion, so it may also stretch others.", "The lines are at their harmonic, transverse frequencies, and a negative one is imaginary. Stability away from Γ wasn't calculated. Intensities are areas, averaged over directions and for a mole of the formula as it's written. A relative one has the largest as 100, and is null where symmetry forbids the line. Brackets give the direction of the field that is absorbed. Only the main shares of the kinetic energy are given.", "The values leave out spin–orbit coupling.", "The remaining notes are on the crystal's structure and ground state.", "The gap of a halide in r²SCAN is typically 25 to 35% too narrow, by our tests.", "With spin–orbit coupling a gap in r²SCAN is usually too narrow, so it needn't be nearer the real one than the gap without."], "structure": {"cell": {"a": 4.311, "b": 14.168, "c": 9.055}, "sites": [["Sn", "8f", 0, 0.1416, 0.0382], ["I", "4c", 0, 0.4987, 0.25], ["F", "4c", 0, 0.2077, 0.25], ["F", "8f", 0, 0.2902, 0.5399]], "relaxed_in": "r²SCAN", "starting_structure": "a calculated one from the Materials Project"}, "values": {"infrared_active_lines": 13, "strongest_line_cm-1": null, "as_calculated_for_the_unstable_structure": {"strongest_line_cm-1": 289, "its_intensity_km_per_mol": 891, "total_intensity_km_per_mol": 2687, "highest_polar_longitudinal_frequency_cm-1": 420, "lines": [{"frequency_cm-1": -40, "symmetry": "B3u (∥ a)", "relative_intensity": 69, "raman_active": false, "kinetic_energy": "Sn 43%, I 39%, F 18%", "motion": "stretches Sn–F"}, {"frequency_cm-1": -26, "symmetry": "Au", "relative_intensity": null, "raman_active": false, "kinetic_energy": "Sn 98%"}, {"frequency_cm-1": 20, "symmetry": "B2g", "relative_intensity": null, "raman_active": true, "kinetic_energy": "Sn 100%"}, {"frequency_cm-1": 22, "symmetry": "B1u (∥ c)", "relative_intensity": 0, "raman_active": false, "kinetic_energy": "Sn 86%"}, {"frequency_cm-1": 22, "symmetry": "B1g", "relative_intensity": null, "raman_active": true, "kinetic_energy": "Sn 93%"}, {"frequency_cm-1": 46, "symmetry": "B1u (∥ c)", "relative_intensity": 8, "raman_active": false, "kinetic_energy": "I 68%, Sn 27%"}, {"frequency_cm-1": 51, "symmetry": "Ag", "relative_intensity": null, "raman_active": true, "kinetic_energy": "I 98%"}, {"frequency_cm-1": 53, "symmetry": "B1g", "relative_intensity": null, "raman_active": true, "kinetic_energy": "I 94%"}, {"frequency_cm-1": 56, "symmetry": "B3g", "relative_intensity": null, "raman_active": true, "kinetic_energy": "Sn 66%, I 30%"}, {"frequency_cm-1": 58, "symmetry": "B2u (∥ b)", "relative_intensity": 10, "raman_active": false, "kinetic_energy": "I 67%, Sn 32%"}, {"frequency_cm-1": 72, "symmetry": "B3g", "relative_intensity": null, "raman_active": true, "kinetic_energy": "I 69%, Sn 26%"}, {"frequency_cm-1": 88, "symmetry": "B3u (∥ a)", "relative_intensity": 32, "raman_active": false, "kinetic_energy": "F 69%, I 31%", "motion": "stretches Sn–F"}, {"frequency_cm-1": 92, "symmetry": "Ag", "relative_intensity": null, "raman_active": true, "kinetic_energy": "Sn 69%, F 30%"}, {"frequency_cm-1": 104, "symmetry": "Au", "relative_intensity": null, "raman_active": false, "kinetic_energy": "F 98%", "motion": "stretches Sn–F"}, {"frequency_cm-1": 109, "symmetry": "B2u (∥ b)", "relative_intensity": 0, "raman_active": false, "kinetic_energy": "Sn 78%, F 21%"}, {"frequency_cm-1": 139, "symmetry": "B3g", "relative_intensity": null, "raman_active": true, "kinetic_energy": "F 86%"}, {"frequency_cm-1": 143, "symmetry": "Ag", "relative_intensity": null, "raman_active": true, "kinetic_energy": "F 55%, Sn 44%"}, {"frequency_cm-1": 156, "symmetry": "B2u (∥ b)", "relative_intensity": 0, "raman_active": false, "kinetic_energy": "F 100%"}, {"frequency_cm-1": 158, "symmetry": "B3g", "relative_intensity": null, "raman_active": true, "kinetic_energy": "Sn 87%"}, {"frequency_cm-1": 163, "symmetry": "Ag", "relative_intensity": null, "raman_active": true, "kinetic_energy": "Sn 57%, F 42%"}, {"frequency_cm-1": 165, "symmetry": "B1g", "relative_intensity": null, "raman_active": true, "kinetic_energy": "F 98%"}, {"frequency_cm-1": 181, "symmetry": "B1u (∥ c)", "relative_intensity": 8, "raman_active": false, "kinetic_energy": "F 82%, Sn 18%"}, {"frequency_cm-1": 184, "symmetry": "B3u (∥ a)", "relative_intensity": 2, "raman_active": false, "kinetic_energy": "F 99%"}, {"frequency_cm-1": 272, "symmetry": "B1u (∥ c)", "relative_intensity": 30, "raman_active": false, "kinetic_energy": "F 93%", "motion": "stretches Sn–F"}, {"frequency_cm-1": 289, "symmetry": "B2u (∥ b)", "relative_intensity": 100, "raman_active": false, "kinetic_energy": "F 90%", "motion": "stretches Sn–F"}, {"frequency_cm-1": 302, "symmetry": "B3g", "relative_intensity": null, "raman_active": true, "kinetic_energy": "F 99%", "motion": "stretches Sn–F"}, {"frequency_cm-1": 305, "symmetry": "Ag", "relative_intensity": null, "raman_active": true, "kinetic_energy": "F 78%, Sn 22%", "motion": "stretches Sn–F"}, {"frequency_cm-1": 305, "symmetry": "Ag", "relative_intensity": null, "raman_active": true, "kinetic_energy": "F 93%", "motion": "stretches Sn–F"}, {"frequency_cm-1": 318, "symmetry": "B2u (∥ b)", "relative_intensity": 7, "raman_active": false, "kinetic_energy": "F 76%, Sn 24%"}, {"frequency_cm-1": 322, "symmetry": "B2g", "relative_intensity": null, "raman_active": true, "kinetic_energy": "F 100%", "motion": "stretches Sn–F"}, {"frequency_cm-1": 325, "symmetry": "B1g", "relative_intensity": null, "raman_active": true, "kinetic_energy": "F 100%", "motion": "stretches Sn–F"}, {"frequency_cm-1": 380, "symmetry": "B1u (∥ c)", "relative_intensity": 34, "raman_active": false, "kinetic_energy": "F 93%", "motion": "stretches Sn–F"}, {"frequency_cm-1": 385, "symmetry": "B3g", "relative_intensity": null, "raman_active": true, "kinetic_energy": "F 94%", "motion": "stretches Sn–F"}]}}, "ground_state": {"method": "r²SCAN", "program": "dft", "energy_above_hull_meV_per_atom": 0, "magnetic_order": "none"}, "notes_on_the_results": {"notes": ["No line or strength counts as a value, since the structure is unstable.", "The Born charges, as means over directions and each element's atoms, are 3.56 for Sn, −1.80 for I and −1.77 for F. A line's dipole needn't follow from the mean Born charges, since their principal values run from −2.20 to −1.19 for I and from −2.89 to −0.35 for F.", "An imaginary frequency means that in r²SCAN the crystal would distort along that vibration. Moving the atoms along the vibration at 40i cm⁻¹ would lower the space group to Ama2."]}, "run_times": {"this_property": ["r²SCAN DFPT Γ-point phonons, permittivity and Born charges with their ground state (12 atoms, 81 k-points, further k-points of its own for the field's response): 49 s on 16 vCPUs (AMD EPYC)."]}}